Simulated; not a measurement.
{"formula": "SrCu2Ga", "space_group": "P6_3/mmc", "property": "orbital make-up of the electronic states", "method": {"name": "r²SCAN, with Löwdin's projections of the states", "program": "our DFT code", "known_error": "In our tests on 61 crystals, our DFT code and VASP agreed within 0.05 eV on a centre and 1 point on a share nine times in ten, but another choice of orbitals often changes a share by 10 to 60% of itself, and typically moves a centre by 0.1 eV, or by 0.3 for an early metal's d and 0.7 for a metal's p."}, "notes": ["Our DFT code projects the states on free atoms' orbitals, made orthogonal by Löwdin's method, and our own script averages over energy, so counts and shares are approximate.", "A shell's centre is the mean energy of the middle 80% of its filled states, over all its element's atoms, and its marks are the means around their 10% and 90% points. Its count includes its share of the bonds, so a formally empty shell has one too.", "Energies are from the Fermi level, and states are counted down to −12 eV, or −17 for Ga 4s and Ga 4p. A shell may have gaps between its marks, so its centre is a mean and needn't be a level. Weight in a distant band can pull a mark far out, and the centre too.", "Densities of states are of both spins, and are converged to about 5%, except beside narrow peaks and in dips. Those at the Fermi level are averaged over about 0.1 eV, so beside a steep edge they take in its tail.", "The rest of the states lies in shells that aren't named, such as most elements' outer s, or in no orbital, as between the atoms. Most metals' empty p shells aren't projected on, so their neighbours' counts and shares take in part of that weight.", "The empty d shell of Sr is projected on for the shares, and not for the counts.", "The d shell of Sr is wide enough to take in part of the neighbours' states, so its weight at the Fermi level can be too high."], "values": {"filled_shells": {"Cu 3d": {"electrons_per_atom": 9.8, "centre_eV": -3.23, "lower_mark_eV": -4.1, "upper_mark_eV": -2.4}, "Ga 4s": {"electrons_per_atom": 1.4, "centre_eV": -6.75, "lower_mark_eV": -8.5, "upper_mark_eV": -2.0}, "Ga 4p": {"electrons_per_atom": 3.2, "centre_eV": -2.5, "lower_mark_eV": -5.2, "upper_mark_eV": -0.3}}, "states_at_the_fermi_level_per_eV_per_atom": 0.39, "mean_states_per_eV_per_atom_in_ranges_from_the_fermi_level": {"−1.5 to 0 eV": 0.44, "−0.3 to 0 eV": 0.46, "0 to 0.3 eV": 0.37, "0 to 1.5 eV": 0.43}, "shares_at_the_fermi_level_percent": {"Ga 4p": 39, "Sr 4d": 28, "Cu 3d": 15, "Ga 4s": 2, "the rest": 15}, "states_at_the_fermi_level_per_eV_per_atom_of_its_element": {"Sr 4d": 0.44, "Cu 3d": 0.11, "Ga 4s": 0.037, "Ga 4p": 0.62}}, "structure": {"cell": {"a": 4.237, "c": 10.663}, "sites": [["Sr", "2c", "1/3", "2/3", 0.25], ["Cu", "4f", "1/3", "2/3", 0.5324], ["Ga", "2a", 0, 0, 0]], "relaxed_in": "r²SCAN", "starting_structure": "a calculated one from the Alexandria database"}, "ground_state": {"method": "r²SCAN", "program": "our DFT code", "energy_above_hull_meV_per_atom": 0, "magnetic_order": "none"}, "notes_on_the_results": {"notes": ["Within 1.5 eV of the Fermi level the density of states, per eV and atom and averaged over about 0.1 eV, is highest (0.69) at +0.95 eV. Within 1.5 eV of the Fermi level it is lowest (0.26) at the upper end of that range."]}, "run_times": {"this_property": ["Our DFT code, r²SCAN single point with density of states, 2 runs (8 atoms, 400 k-points, 2,268-point k-mesh for the density of states): 14 to 16 s each on 16 vCPUs (AMD EPYC).", "Of these, the runs added for the analysis of the shells (methods run: r²SCAN) used 4.3 vCPU-minutes.", "Of these, the runs added for the analysis of the Fermi level (methods run: r²SCAN) used 3.7 vCPU-minutes.", "A calculation may also rest on runs that weren't added for it."]}}